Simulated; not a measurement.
{"material": "TaIr₃ on Ge(001)", "family": "metallic compounds on silicon and germanium", "design": {"semiconductor": "Ge", "face": "(001)", "contact": "TaIr3"}, "name": "TaIr₃ on Ge(001)", "semiconductor": "Ge", "semiconductor_face": "(001)", "contact": "TaIr3", "contact_structure": "relaxed from COD 1538001", "contact_space_group": "Pm-3m", "spin": "none, so any magnetic order is left out", "terminating_element": null, "segregated_element": null, "method": "Periodic cells of alternating semiconductor and contact, each with two interfaces and its own orientation of the contact, which takes the strain. The learned potential PET-MAD chose each cell's endings and arrangement. Our DFT code then relaxed all but the semiconductor's middle in r²SCAN (PAW, 480 eV). A barrier joins r²SCAN's Fermi level to the bulk's HSE06 band edges through the electrostatic potential in that middle, with spin–orbit coupling in the valence edge. It and the interface energy are means of the cell's two interfaces. The interface energy is against the bulk semiconductor and the strained contact, whose strain energy is the learned potential's, at the chemical potentials given, which are in the middle of any range that is left free, and against the pure element for any added atoms. That with no reservoir has each cell at the potentials that favour it least, of those that the two crystals allow. A relaxation has settled once its forces are under 0.12 eV/Å and the next step promises under 0.03 eV, or once they are under 0.35 eV/Å and two steps have gained under 0.03 eV.", "check_against_measurements": {"summary": "This method failed its comparison with measurements on such contacts. Against published barriers of 12 compound contacts on Si and Ge, half of them sputtered nitrides and most with one reading, it was 0.30 eV off (root mean square). The difference between two contacts was 0.36 eV off, which is worse than the 0.26 eV of predicting none, and had the right sign in only 7 of 18 pairs that differ by 0.2 eV or more. Three of the nitrides, including the worst miss, had an amorphous layer at the interface, which the calculation lacks, but it fails without them too. SiGe and interface energies are unchecked. So these values are this method's, and aren't known to be a real contact's.", "properties": {}}, "known_limit": "In the comparison with measurements, six of the seven contacts on Ge whose electron barriers were calculated under 0.35 eV measure 0.49 to 0.60 eV. So a low calculated electron barrier on Ge, or a high one for holes, is probably not a real contact's.", "notes": ["every interface is clean and at 0 K; the search lets the outer 3 to 4 Å of each crystal mix, which for a reactive metal can take up most or all of the contact, as that may be only 11 Å thick", "the search is short and can miss the lowest arrangement, and the barriers have no image lowering or band bending", "the k-mesh is shifted to leave out the zone's centre, so states at a band's very edge aren't sampled; a negative barrier means that the Fermi level lies in the band, and its size is rough", "VASP supplied the band edges' small steps from the k-mesh to the true extrema, and the spin–orbit shift"], "caution": "Some of these results are doubtful; see the notes after them.", "electron_barrier_eV": 0.52, "hole_barrier_eV": 0.14, "hse06_band_gap_eV": 0.65, "interface_energy_J_per_m2": 1.14, "interface_energy_with_no_reservoir_J_per_m2": 1.51, "values_are": "means over the cells", "cells_without_a_result": 0, "barrier_standard_error_eV": 0.07, "barrier_standard_error_is": "from the 0.14 eV by which such a contact's cells usually scatter", "chemical_potentials_against_the_elements_eV": {"Ge": 0.0, "Ta": -1.5, "Ir": -0.5}, "cells": [{"contact_face": "(100)", "contact_strains_percent": [2.9, 2.9], "area_angstrom2": 64.4, "formula": "Ge60Ir44Ta12", "electron_barrier_eV": 0.41, "hole_barrier_eV": 0.24, "interface_energy_J_per_m2": 0.82, "k_mesh": [4, 4, 1], "largest_force_eV_per_angstrom": 0.097, "relaxation_settled": true, "thickest_mixed_layer_angstrom": 0.0, "contact_atoms": 56, "contact_atoms_over_3.6_angstrom_from_the_semiconductors": 32, "structure_from_the_learned_potential": {"lattice_angstrom": [[8.027, 0.0, 0.0], [0.0, 8.027, 0.0], [-2.03, -2.009, 34.415]], "species": ["Ir", "Ir", "Ir", "Ir", "Ta", "Ta", "Ta", "Ta", "Ir", "Ir", "Ir", "Ir", "Ir", "Ir", "Ir", "Ir", "Ge", "Ge", "Ge", "Ge", "Ge", "Ge", "Ge", "Ge", "Ge", "Ge", "Ge", "Ge", "Ge", "Ge", "Ge", "Ge", "Ge", "Ge", "Ge", "Ge", "Ge", "Ge", "Ge", "Ge", "Ge", "Ge", "Ge", "Ge", "Ge", "Ge", "Ge", "Ge", "Ge", "Ge", "Ge", "Ge", "Ge", "Ge", "Ge", "Ge", "Ge", "Ge", "Ge", "Ge", "Ge", "Ge", "Ge", "Ge", "Ge", "Ge", "Ge", "Ge", "Ge", "Ge", "Ge", "Ge", "Ge", "Ge", "Ge", "Ge", "Ir", "Ir", "Ir", "Ir", "Ir", "Ir", "Ir", "Ir", "Ta", "Ta", "Ta", "Ta", "Ir", "Ir", "Ir", "Ir", "Ir", "Ir", "Ir", "Ir", "Ir", "Ir", "Ir", "Ir", "Ta", "Ta", "Ta", "Ta", "Ir", "Ir", "Ir", "Ir", "Ir", "Ir", "Ir", "Ir", "Ir", "Ir", "Ir", "Ir"], "cartesian_positions_angstrom": [[2.015, 6.022, -13.4], [6.028, 6.022, -13.4], [2.015, 2.01, -13.4], [6.029, 2.01, -13.4], [8.033, 8.032, -13.34], [4.02, 8.032, -13.34], [8.033, 4.019, -13.34], [4.019, 4.019, -13.34], [2.015, 8.03, -11.54], [6.028, 8.03, -11.539], [6.028, 4.017, -11.538], [2.015, 4.017, -11.538], [8.035, 6.024, -11.519], [4.021, 2.01, -11.519], [8.035, 2.01, -11.519], [4.021, 6.024, -11.519], [2.013, 6.026, -10.007], [6.026, 6.025, -10.007], [2.013, 2.01, -10.007], [6.026, 2.011, -10.007], [2.014, 4.018, -8.533], [6.027, 4.018, -8.533], [2.014, 8.031, -8.531], [6.027, 8.031, -8.531], [8.033, 4.017, -7.121], [4.02, 4.017, -7.121], [4.02, 8.031, -7.12], [8.033, 8.031, -7.12], [4.015, 6.024, -5.689], [4.015, 2.011, -5.689], [0.001, 6.024, -5.689], [0.001, 2.011, -5.689], [6.02, 2.007, -4.257], [6.02, 6.02, -4.257], [2.007, 2.007, -4.257], [2.007, 6.02, -4.257], [6.02, 4.013, -2.838], [6.02, 8.027, -2.838], [2.007, 4.013, -2.838], [2.007, 8.027, -2.838], [0.0, 0.0, -1.419], [0.0, 4.013, -1.419], [4.013, 0.0, -1.419], [4.013, 4.013, -1.419], [0.0, 2.007, 0.0], [0.0, 6.02, 0.0], [4.013, 2.007, 0.0], [4.013, 6.02, 0.0], [2.007, 6.02, 1.419], [2.007, 2.007, 1.419], [6.02, 6.02, 1.419], [6.02, 2.007, 1.419], [2.007, 8.027, 2.838], [2.007, 4.013, 2.838], [6.02, 8.027, 2.838], [6.02, 4.013, 2.838], [4.013, 4.013, 4.257], [4.013, 0.0, 4.257], [8.027, 4.013, 4.257], [8.027, 0.0, 4.257], [4.01, 6.019, 5.689], [4.01, 2.006, 5.69], [8.023, 6.019, 5.69], [8.023, 2.006, 5.69], [2.002, 1.998, 7.118], [2.002, 6.011, 7.118], [6.015, 6.012, 7.12], [6.015, 1.998, 7.12], [2.0, 8.017, 8.53], [2.0, 4.004, 8.53], [6.013, 4.004, 8.533], [6.013, 8.017, 8.533], [4.0, 8.025, 10.004], [8.016, 4.012, 10.004], [8.016, 8.025, 10.004], [4.0, 4.012, 10.004], [8.012, 2.005, 11.512], [3.998, 6.019, 11.512], [8.012, 6.019, 11.512], [3.998, 2.005, 11.512], [6.007, 8.025, 11.532], [6.007, 4.012, 11.532], [1.994, 4.012, 11.534], [1.994, 8.025, 11.535], [6.003, 2.006, 13.336], [6.003, 6.02, 13.336], [1.99, 6.02, 13.337], [1.99, 2.006, 13.337], [4.0, 8.025, 13.399], [4.0, 4.012, 13.399], [8.012, 4.011, 13.399], [8.012, -0.002, 13.399], [1.993, 4.013, 15.302], [1.993, 8.026, 15.302], [6.006, 4.013, 15.302], [6.006, 8.026, 15.302], [3.999, 2.008, 15.308], [3.999, 6.022, 15.308], [8.012, 2.008, 15.308], [8.012, 6.022, 15.308], [1.991, 2.008, 17.206], [1.99, 6.022, 17.206], [6.004, 2.009, 17.206], [6.004, 6.022, 17.206], [3.998, 4.013, 17.207], [3.997, 8.026, 17.207], [8.011, 4.013, 17.207], [8.011, 8.026, 17.207], [1.993, 4.014, 19.105], [1.993, 8.028, 19.105], [6.006, 4.014, 19.105], [6.006, 8.028, 19.105], [3.999, 2.009, 19.107], [3.999, 6.023, 19.107], [8.012, 2.009, 19.107], [8.012, 6.023, 19.108]]}, "structure_relaxed_in_r2scan": {"lattice_angstrom": [[8.027, 0.0, 0.0], [0.0, 8.027, 0.0], [-2.026, -2.003, 34.31]], "species": ["Ir", "Ir", "Ir", "Ir", "Ta", "Ta", "Ta", "Ta", "Ir", "Ir", "Ir", "Ir", "Ir", "Ir", "Ir", "Ir", "Ge", "Ge", "Ge", "Ge", "Ge", "Ge", "Ge", "Ge", "Ge", "Ge", "Ge", "Ge", "Ge", "Ge", "Ge", "Ge", "Ge", "Ge", "Ge", "Ge", "Ge", "Ge", "Ge", "Ge", "Ge", "Ge", "Ge", "Ge", "Ge", "Ge", "Ge", "Ge", "Ge", "Ge", "Ge", "Ge", "Ge", "Ge", "Ge", "Ge", "Ge", "Ge", "Ge", "Ge", "Ge", "Ge", "Ge", "Ge", "Ge", "Ge", "Ge", "Ge", "Ge", "Ge", "Ge", "Ge", "Ge", "Ge", "Ge", "Ge", "Ir", "Ir", "Ir", "Ir", "Ir", "Ir", "Ir", "Ir", "Ta", "Ta", "Ta", "Ta", "Ir", "Ir", "Ir", "Ir", "Ir", "Ir", "Ir", "Ir", "Ir", "Ir", "Ir", "Ir", "Ta", "Ta", "Ta", "Ta", "Ir", "Ir", "Ir", "Ir", "Ir", "Ir", "Ir", "Ir", "Ir", "Ir", "Ir", "Ir"], "cartesian_positions_angstrom": [[2.014, 6.018, -13.37], [6.028, 6.018, -13.37], [2.014, 2.005, -13.37], [6.028, 2.005, -13.37], [8.034, 8.025, -13.249], [4.021, 8.025, -13.249], [8.034, 4.012, -13.249], [4.021, 4.012, -13.249], [2.014, 8.026, -11.498], [6.027, 8.026, -11.498], [6.027, 4.013, -11.498], [2.014, 4.013, -11.498], [8.034, 6.019, -11.511], [4.021, 2.006, -11.51], [8.034, 2.006, -11.511], [4.021, 6.019, -11.511], [2.015, 6.02, -9.978], [6.029, 6.02, -9.978], [2.015, 2.006, -9.978], [6.029, 2.006, -9.978], [2.01, 4.013, -8.544], [6.023, 4.013, -8.544], [2.01, 8.027, -8.544], [6.023, 8.027, -8.544], [8.03, 4.011, -7.135], [4.016, 4.011, -7.135], [4.016, 8.025, -7.135], [8.03, 8.025, -7.135], [4.013, 6.018, -5.7], [4.013, 2.005, -5.7], [-0.0, 6.018, -5.7], [-0.0, 2.005, -5.7], [6.02, 2.007, -4.257], [6.02, 6.02, -4.257], [2.007, 2.007, -4.257], [2.007, 6.02, -4.257], [6.02, 4.013, -2.838], [6.02, 8.027, -2.838], [2.007, 4.013, -2.838], [2.007, 8.027, -2.838], [0.0, 0.0, -1.419], [0.0, 4.013, -1.419], [4.013, 0.0, -1.419], [4.013, 4.013, -1.419], [0.0, 2.007, 0.0], [0.0, 6.02, 0.0], [4.013, 2.007, 0.0], [4.013, 6.02, 0.0], [2.007, 6.02, 1.419], [2.007, 2.007, 1.419], [6.02, 6.02, 1.419], [6.02, 2.007, 1.419], [2.007, 8.027, 2.838], [2.007, 4.013, 2.838], [6.02, 8.027, 2.838], [6.02, 4.013, 2.838], [4.013, 4.013, 4.257], [4.013, 0.0, 4.257], [8.027, 4.013, 4.257], [8.027, 0.0, 4.257], [4.008, 6.021, 5.704], [4.008, 2.007, 5.704], [8.021, 6.021, 5.704], [8.021, 2.007, 5.704], [2.001, 2.009, 7.142], [2.001, 6.022, 7.142], [6.014, 6.022, 7.142], [6.014, 2.009, 7.142], [1.996, 8.029, 8.556], [1.996, 4.016, 8.556], [6.009, 4.016, 8.556], [6.009, 8.029, 8.556], [4.002, 8.027, 9.996], [8.016, 4.013, 9.996], [8.016, 8.027, 9.996], [4.002, 4.013, 9.996], [8.015, 2.008, 11.532], [4.002, 6.021, 11.532], [8.015, 6.021, 11.532], [4.002, 2.008, 11.532], [6.008, 8.028, 11.52], [6.008, 4.015, 11.52], [1.995, 4.015, 11.52], [1.995, 8.028, 11.52], [6.009, 2.009, 13.273], [6.009, 6.022, 13.273], [1.995, 6.022, 13.273], [1.996, 2.009, 13.273], [4.002, 8.028, 13.391], [4.002, 4.015, 13.391], [8.015, 4.015, 13.391], [8.015, 0.002, 13.391], [1.994, 4.016, 15.289], [1.994, 8.029, 15.289], [6.008, 4.016, 15.289], [6.008, 8.029, 15.289], [4.001, 2.009, 15.279], [4.001, 6.022, 15.279], [8.014, 2.009, 15.278], [8.014, 6.022, 15.279], [1.994, 2.009, 17.169], [1.994, 6.022, 17.169], [6.008, 2.009, 17.169], [6.007, 6.023, 17.169], [4.001, 4.015, 17.168], [4.001, 8.028, 17.168], [8.014, 4.015, 17.168], [8.014, 8.028, 17.168], [1.994, 4.016, 19.058], [1.994, 8.029, 19.058], [6.007, 4.016, 19.058], [6.007, 8.029, 19.059], [4.0, 2.009, 19.047], [4.0, 6.022, 19.047], [8.014, 2.009, 19.047], [8.014, 6.022, 19.047]]}}, {"contact_face": "(100)", "contact_strains_percent": [2.9, 2.9], "area_angstrom2": 80.5, "formula": "Ge72Ir55Ta15", "electron_barrier_eV": 0.64, "hole_barrier_eV": 0.02, "interface_energy_J_per_m2": 0.92, "depth_of_the_deepest_atom_whose_bonding_differs_from_the_bulks_angstrom": 4.3, "k_mesh": [4, 4, 1], "largest_force_eV_per_angstrom": 0.109, "relaxation_settled": true, "thickest_mixed_layer_angstrom": 0.0, "contact_atoms": 70, "contact_atoms_over_3.6_angstrom_from_the_semiconductors": 35, "structure_from_the_learned_potential": {"lattice_angstrom": [[4.013, 8.027, 0.0], [-8.027, 4.013, 0.0], [0.861, 4.181, 33.656]], "species": ["Ir", "Ir", "Ir", "Ir", "Ir", "Ta", "Ta", "Ta", "Ta", "Ta", "Ir", "Ir", "Ir", "Ir", "Ir", "Ir", "Ir", "Ir", "Ir", "Ir", "Ge", "Ge", "Ge", "Ge", "Ge", "Ge", "Ge", "Ge", "Ge", "Ge", "Ge", "Ge", "Ge", "Ge", "Ge", "Ge", "Ge", "Ge", "Ge", "Ge", "Ge", "Ge", "Ge", "Ge", "Ge", "Ge", "Ge", "Ge", "Ge", "Ge", "Ge", "Ge", "Ge", "Ge", "Ge", "Ge", "Ge", "Ge", "Ge", "Ge", "Ge", "Ge", "Ge", "Ge", "Ge", "Ge", "Ge", "Ge", "Ge", "Ge", "Ge", "Ge", "Ge", "Ge", "Ge", "Ge", "Ge", "Ge", "Ge", "Ge", "Ge", "Ge", "Ge", "Ge", "Ge", "Ge", "Ge", "Ge", "Ge", "Ge", "Ge", "Ge", "Ir", "Ir", "Ir", "Ir", "Ir", "Ir", "Ir", "Ir", "Ir", "Ir", "Ta", "Ta", "Ta", "Ta", "Ta", "Ir", "Ir", "Ir", "Ir", "Ir", "Ir", "Ir", "Ir", "Ir", "Ir", "Ir", "Ir", "Ir", "Ir", "Ir", "Ta", "Ta", "Ta", "Ta", "Ta", "Ir", "Ir", "Ir", "Ir", "Ir", "Ir", "Ir", "Ir", "Ir", "Ir", "Ir", "Ir", "Ir", "Ir", "Ir"], "cartesian_positions_angstrom": [[-6.038, 6.261, -13.041], [-3.685, 2.968, -12.982], [-0.422, 5.482, -12.983], [2.733, 7.824, -12.954], [-2.823, 8.656, -12.946], [-0.867, 2.61, -12.987], [-3.25, 5.84, -12.965], [-6.459, 3.419, -12.948], [-5.649, 9.046, -12.962], [-0.064, 8.268, -12.924], [-2.059, 4.203, -11.203], [-7.641, 5.073, -11.197], [-4.854, 4.64, -11.176], [0.757, 3.823, -11.168], [-4.467, 7.429, -11.12], [-4.06, 10.251, -11.023], [-2.453, 1.421, -11.011], [-1.648, 7.025, -11.017], [-1.236, 9.855, -10.978], [1.14, 6.649, -10.996], [-6.061, 6.094, -9.628], [-3.657, 3.268, -9.56], [-2.89, 8.568, -9.484], [3.062, 8.034, -9.534], [-0.644, 5.197, -9.55], [-0.012, 8.252, -9.415], [-5.724, 9.083, -9.559], [-6.09, 7.596, -7.663], [-3.74, 8.046, -7.08], [-0.559, 4.179, -7.142], [-3.224, 3.915, -7.14], [3.118, 8.036, -7.046], [0.566, 8.064, -6.959], [0.04, 10.087, -5.687], [-3.917, 5.938, -5.766], [-4.032, 10.077, -5.718], [-0.083, 2.035, -5.771], [-0.023, 6.061, -5.659], [2.007, 6.02, -4.257], [-2.007, 2.007, -4.257], [-2.007, 6.02, -4.257], [-2.007, 10.033, -4.257], [-6.02, 6.02, -4.257], [2.007, 8.027, -2.838], [-2.007, 4.013, -2.838], [-2.007, 8.027, -2.838], [-6.02, 4.013, -2.838], [-6.02, 8.027, -2.838], [-4.013, 8.027, -1.419], [0.0, 0.0, -1.419], [0.0, 4.013, -1.419], [0.0, 8.027, -1.419], [-4.013, 4.013, -1.419], [-4.013, 10.033, 0.0], [0.0, 2.007, 0.0], [0.0, 6.02, 0.0], [0.0, 10.033, 0.0], [-4.013, 6.02, 0.0], [-2.007, 6.02, 1.419], [-2.007, 10.033, 1.419], [-6.02, 6.02, 1.419], [2.007, 6.02, 1.419], [-2.007, 2.007, 1.419], [-2.007, 8.027, 2.838], [-6.02, 4.013, 2.838], [-6.02, 8.027, 2.838], [2.007, 8.027, 2.838], [-2.007, 4.013, 2.838], [0.0, 4.013, 4.257], [0.0, 8.027, 4.257], [-4.013, 4.013, 4.257], [-4.013, 8.027, 4.257], [0.0, 0.0, 4.257], [0.052, 6.11, 5.763], [0.015, 10.014, 5.687], [-4.071, 6.007, 5.715], [-4.065, 10.067, 5.683], [-0.0, 1.928, 5.736], [-1.731, 4.009, 7.65], [-2.063, 6.357, 7.091], [-2.037, 10.568, 6.966], [-6.038, 5.102, 7.032], [2.074, 6.778, 7.112], [-2.028, 1.439, 7.169], [-3.187, 4.309, 9.59], [-0.224, 4.142, 9.613], [-0.815, 1.216, 9.516], [0.41, 9.382, 9.494], [-2.397, 10.02, 9.427], [-2.687, 7.155, 9.521], [-5.989, 5.079, 9.527], [2.56, 6.246, 9.536], [-7.595, 3.594, 10.978], [-4.812, 3.173, 11.034], [-3.985, 8.822, 11.021], [-1.986, 2.772, 11.176], [-1.189, 8.384, 11.113], [-1.583, 5.59, 11.189], [-4.367, 6.012, 11.093], [0.794, 2.416, 11.141], [1.65, 7.997, 11.146], [1.212, 5.208, 11.236], [-2.407, 9.991, 12.99], [-3.203, 4.42, 13.032], [-5.588, 7.613, 13.001], [0.012, 6.815, 13.03], [-0.769, 1.169, 13.029], [-6.002, 4.78, 12.988], [-3.616, 1.59, 13.019], [-2.813, 7.231, 13.022], [2.883, 6.398, 13.014], [-0.404, 3.979, 13.069], [-1.599, 5.606, 14.94], [-3.993, 8.817, 14.945], [1.624, 8.01, 14.932], [-4.813, 3.187, 14.929], [0.829, 2.386, 14.932], [1.234, 5.202, 14.935], [-1.197, 8.419, 14.942], [-7.594, 3.592, 14.936], [-1.998, 2.78, 14.942], [-4.403, 6.002, 14.93], [0.016, 6.806, 16.857], [-2.388, 10.018, 16.862], [-0.785, 1.194, 16.853], [-3.204, 4.394, 16.846], [-5.606, 7.613, 16.855], [-0.379, 3.99, 16.843], [-2.793, 7.198, 16.853], [2.829, 6.41, 16.854], [-3.606, 1.587, 16.85], [-5.998, 4.8, 16.847], [-1.596, 5.585, 18.754], [-3.997, 8.805, 18.753], [1.616, 8.024, 18.749], [-4.794, 3.208, 18.761], [0.82, 2.396, 18.764], [1.22, 5.189, 18.757], [-1.191, 8.411, 18.767], [-7.596, 3.616, 18.75], [-1.993, 2.803, 18.75], [-4.4, 5.995, 18.752]]}, "structure_relaxed_in_r2scan": {"lattice_angstrom": [[4.013, 8.027, 0.0], [-8.027, 4.013, 0.0], [0.848, 4.195, 33.568]], "species": ["Ir", "Ir", "Ir", "Ir", "Ir", "Ta", "Ta", "Ta", "Ta", "Ta", "Ir", "Ir", "Ir", "Ir", "Ir", "Ir", "Ir", "Ir", "Ir", "Ir", "Ge", "Ge", "Ge", "Ge", "Ge", "Ge", "Ge", "Ge", "Ge", "Ge", "Ge", "Ge", "Ge", "Ge", "Ge", "Ge", "Ge", "Ge", "Ge", "Ge", "Ge", "Ge", "Ge", "Ge", "Ge", "Ge", "Ge", "Ge", "Ge", "Ge", "Ge", "Ge", "Ge", "Ge", "Ge", "Ge", "Ge", "Ge", "Ge", "Ge", "Ge", "Ge", "Ge", "Ge", "Ge", "Ge", "Ge", "Ge", "Ge", "Ge", "Ge", "Ge", "Ge", "Ge", "Ge", "Ge", "Ge", "Ge", "Ge", "Ge", "Ge", "Ge", "Ge", "Ge", "Ge", "Ge", "Ge", "Ge", "Ge", "Ge", "Ge", "Ge", "Ir", "Ir", "Ir", "Ir", "Ir", "Ir", "Ir", "Ir", "Ir", "Ir", "Ta", "Ta", "Ta", "Ta", "Ta", "Ir", "Ir", "Ir", "Ir", "Ir", "Ir", "Ir", "Ir", "Ir", "Ir", "Ir", "Ir", "Ir", "Ir", "Ir", "Ta", "Ta", "Ta", "Ta", "Ta", "Ir", "Ir", "Ir", "Ir", "Ir", "Ir", "Ir", "Ir", "Ir", "Ir", "Ir", "Ir", "Ir", "Ir", "Ir"], "cartesian_positions_angstrom": [[-6.04, 6.245, -13.024], [-3.674, 2.966, -12.97], [-0.42, 5.484, -12.967], [2.739, 7.818, -12.934], [-2.813, 8.655, -12.938], [-0.858, 2.591, -12.934], [-3.243, 5.813, -12.919], [-6.442, 3.421, -12.896], [-5.63, 9.037, -12.931], [-0.06, 8.263, -12.883], [-2.055, 4.201, -11.192], [-7.631, 5.054, -11.169], [-4.848, 4.63, -11.143], [0.765, 3.811, -11.175], [-4.456, 7.426, -11.127], [-4.045, 10.236, -11.009], [-2.45, 1.415, -10.983], [-1.644, 7.016, -11.001], [-1.226, 9.832, -10.956], [1.153, 6.633, -10.978], [-6.055, 6.126, -9.602], [-3.628, 3.263, -9.534], [-2.89, 8.545, -9.46], [3.082, 8.026, -9.499], [-0.632, 5.158, -9.532], [0.011, 8.227, -9.39], [-5.715, 9.049, -9.563], [-6.062, 7.664, -7.627], [-3.691, 8.055, -7.058], [-0.554, 4.162, -7.096], [-3.225, 3.911, -7.127], [3.094, 8.021, -7.036], [0.55, 8.058, -6.944], [0.036, 10.083, -5.681], [-3.914, 5.931, -5.777], [-4.037, 10.081, -5.715], [-0.107, 2.021, -5.774], [-0.019, 6.053, -5.644], [2.007, 6.02, -4.257], [-2.007, 2.007, -4.257], [-2.007, 6.02, -4.257], [-2.007, 10.033, -4.257], [-6.02, 6.02, -4.257], [2.007, 8.027, -2.838], [-2.007, 4.013, -2.838], [-2.007, 8.027, -2.838], [-6.02, 4.013, -2.838], [-6.02, 8.027, -2.838], [-4.013, 8.027, -1.419], [0.0, 0.0, -1.419], [0.0, 4.013, -1.419], [0.0, 8.027, -1.419], [-4.013, 4.013, -1.419], [-4.013, 10.033, 0.0], [0.0, 2.007, 0.0], [0.0, 6.02, 0.0], [0.0, 10.033, 0.0], [-4.013, 6.02, 0.0], [-2.007, 6.02, 1.419], [-2.007, 10.033, 1.419], [-6.02, 6.02, 1.419], [2.007, 6.02, 1.419], [-2.007, 2.007, 1.419], [-2.007, 8.027, 2.838], [-6.02, 4.013, 2.838], [-6.02, 8.027, 2.838], [2.007, 8.027, 2.838], [-2.007, 4.013, 2.838], [0.0, 4.013, 4.257], [0.0, 8.027, 4.257], [-4.013, 4.013, 4.257], [-4.013, 8.027, 4.257], [0.0, 0.0, 4.257], [0.053, 6.113, 5.778], [0.044, 10.009, 5.694], [-4.054, 6.0, 5.723], [-4.043, 10.065, 5.682], [0.02, 1.918, 5.722], [-1.803, 4.024, 7.6], [-2.067, 6.4, 7.108], [-2.016, 10.566, 6.972], [-6.022, 5.091, 7.022], [2.088, 6.78, 7.091], [-1.966, 1.402, 7.12], [-3.161, 4.29, 9.59], [-0.266, 4.177, 9.597], [-0.861, 1.264, 9.499], [0.386, 9.382, 9.5], [-2.393, 10.062, 9.43], [-2.68, 7.165, 9.532], [-6.006, 5.12, 9.51], [2.532, 6.266, 9.518], [-7.609, 3.623, 10.954], [-4.813, 3.192, 11.044], [-3.98, 8.848, 11.006], [-1.986, 2.784, 11.212], [-1.2, 8.411, 11.135], [-1.597, 5.603, 11.203], [-4.371, 6.018, 11.081], [0.783, 2.427, 11.149], [1.638, 8.011, 11.168], [1.205, 5.214, 11.226], [-2.414, 9.995, 12.982], [-3.213, 4.443, 13.019], [-5.595, 7.633, 12.973], [0.016, 6.816, 13.004], [-0.774, 1.172, 13.022], [-6.016, 4.789, 12.982], [-3.623, 1.604, 13.019], [-2.836, 7.243, 13.028], [2.874, 6.411, 13.012], [-0.405, 3.995, 13.068], [-1.61, 5.612, 14.914], [-3.996, 8.831, 14.923], [1.619, 8.015, 14.915], [-4.82, 3.196, 14.917], [0.829, 2.394, 14.915], [1.232, 5.211, 14.917], [-1.211, 8.433, 14.924], [-7.602, 3.602, 14.915], [-2.002, 2.787, 14.916], [-4.41, 6.003, 14.913], [0.01, 6.813, 16.825], [-2.392, 10.024, 16.832], [-0.791, 1.199, 16.823], [-3.205, 4.401, 16.813], [-5.609, 7.617, 16.823], [-0.386, 4.006, 16.809], [-2.801, 7.208, 16.817], [2.824, 6.418, 16.823], [-3.61, 1.59, 16.815], [-6.007, 4.809, 16.816], [-1.598, 5.59, 18.712], [-4.001, 8.807, 18.712], [1.611, 8.03, 18.712], [-4.795, 3.218, 18.707], [0.816, 2.401, 18.712], [1.215, 5.185, 18.708], [-1.199, 8.419, 18.72], [-7.607, 3.629, 18.707], [-1.999, 2.81, 18.703], [-4.397, 5.993, 18.703]]}}, {"contact_face": "(110)", "contact_strains_percent": [2.9, -2.9], "area_angstrom2": 64.4, "formula": "Ge59Ir42Ta12", "electron_barrier_eV": 0.55, "hole_barrier_eV": 0.1, "interface_energy_J_per_m2": 1.35, "depth_of_the_deepest_atom_whose_bonding_differs_from_the_bulks_angstrom": 5.7, "k_mesh": [6, 2, 1], "largest_force_eV_per_angstrom": 0.056, "relaxation_settled": true, "thickest_mixed_layer_angstrom": 1.6, "contact_atoms": 54, "contact_atoms_over_3.6_angstrom_from_the_semiconductors": 28, "structure_from_the_learned_potential": {"lattice_angstrom": [[4.013, 4.013, 0.0], [-8.027, 8.027, 0.0], [1.532, -1.683, 32.96]], "species": ["Ir", "Ir", "Ir", "Ir", "Ir", "Ir", "Ta", "Ta", "Ta", "Ir", "Ir", "Ir", "Ge", "Ir", "Ir", "Ir", "Ir", "Ir", "Ge", "Ge", "Ge", "Ge", "Ge", "Ge", "Ge", "Ge", "Ge", "Ge", "Ge", "Ge", "Ge", "Ge", "Ge", "Ge", "Ge", "Ge", "Ge", "Ge", "Ge", "Ge", "Ge", "Ge", "Ge", "Ge", "Ge", "Ge", "Ge", "Ge", "Ge", "Ge", "Ge", "Ge", "Ge", "Ge", "Ge", "Ge", "Ge", "Ge", "Ge", "Ge", "Ge", "Ge", "Ge", "Ge", "Ge", "Ge", "Ge", "Ge", "Ge", "Ge", "Ir", "Ge", "Ge", "Ge", "Ge", "Ge", "Ge", "Ir", "Ir", "Ir", "Ir", "Ir", "Ir", "Ta", "Ta", "Ta", "Ir", "Ir", "Ir", "Ir", "Ir", "Ir", "Ir", "Ir", "Ir", "Ta", "Ta", "Ta", "Ir", "Ir", "Ir", "Ir", "Ir", "Ir", "Ir", "Ir", "Ir", "Ta", "Ta", "Ta", "Ir", "Ir", "Ir"], "cartesian_positions_angstrom": [[-0.102, 1.969, -13.679], [-2.773, 4.638, -13.641], [-3.428, 9.336, -13.637], [-5.459, 7.32, -13.638], [-0.771, 6.669, -13.623], [1.909, 3.973, -13.597], [-0.454, 4.36, -12.332], [-3.123, 6.994, -12.302], [-5.736, 9.644, -12.298], [-1.057, 9.032, -12.283], [1.562, 6.335, -12.232], [-3.758, 11.652, -12.214], [-0.363, 1.697, -11.05], [-3.374, 9.313, -10.896], [1.667, 3.798, -10.812], [-0.749, 6.682, -10.815], [-5.435, 7.355, -10.813], [-2.715, 4.622, -10.808], [-1.182, 9.099, -9.639], [-3.051, 7.033, -9.523], [-0.54, 4.527, -9.525], [-5.242, 10.039, -9.526], [0.97, 7.066, -8.904], [2.15, 4.732, -8.498], [-5.876, 7.998, -8.41], [0.151, 4.112, -7.122], [-7.942, 8.067, -7.122], [-3.721, 7.873, -7.113], [-0.535, 8.062, -7.134], [0.019, 2.051, -5.71], [-0.062, 6.082, -5.684], [-3.994, 5.943, -5.662], [-3.987, 10.002, -5.739], [-2.007, 10.033, -4.257], [2.007, 2.007, -4.257], [2.007, 6.02, -4.257], [-2.007, 6.02, -4.257], [-6.02, 8.027, -2.838], [2.007, 4.013, -2.838], [-2.007, 4.013, -2.838], [-2.007, 8.027, -2.838], [0.0, 8.027, -1.419], [-4.013, 8.027, -1.419], [4.013, 4.013, -1.419], [0.0, 4.013, -1.419], [-4.013, 6.02, 0.0], [-4.013, 10.033, 0.0], [0.0, 2.007, 0.0], [0.0, 6.02, 0.0], [2.007, 6.02, 1.419], [-2.007, 6.02, 1.419], [-2.007, 10.033, 1.419], [2.007, 2.007, 1.419], [-2.007, 4.013, 2.838], [-2.007, 8.027, 2.838], [-6.02, 8.027, 2.838], [2.007, 4.013, 2.838], [4.013, 4.013, 4.257], [0.0, 4.013, 4.257], [0.0, 8.027, 4.257], [-4.013, 8.027, 4.257], [0.009, 2.031, 5.698], [-0.054, 6.027, 5.674], [-4.063, 6.004, 5.666], [-4.037, 10.02, 5.762], [-2.053, 2.81, 6.873], [-2.091, 5.319, 6.963], [-1.95, 9.793, 7.179], [1.94, 2.141, 7.256], [-5.928, 7.941, 8.3], [-0.196, 6.08, 8.303], [-0.764, 8.367, 8.977], [2.181, 5.737, 9.117], [-4.276, 11.794, 9.146], [1.115, 2.666, 9.815], [-1.768, 5.095, 9.842], [-4.028, 8.13, 9.879], [-3.908, 5.636, 10.953], [-6.614, 8.323, 10.968], [-1.9, 7.619, 11.004], [0.767, 5.022, 10.987], [-4.628, 10.3, 11.02], [-1.154, 3.021, 11.046], [-2.252, 9.967, 12.337], [3.113, 4.642, 12.371], [0.466, 7.348, 12.375], [-4.255, 7.952, 12.426], [1.122, 2.651, 12.448], [-1.572, 5.33, 12.451], [-6.578, 8.319, 13.755], [0.769, 4.983, 13.767], [-3.921, 5.645, 13.77], [-1.905, 7.656, 13.785], [-1.232, 2.967, 13.784], [-4.565, 10.321, 13.778], [-4.243, 7.994, 15.163], [1.118, 2.638, 15.149], [-1.575, 5.309, 15.162], [-2.237, 9.997, 15.132], [3.114, 4.639, 15.132], [0.437, 7.319, 15.131], [-1.899, 7.655, 16.548], [-4.572, 10.332, 16.558], [0.772, 4.98, 16.544], [-3.914, 5.647, 16.548], [-6.58, 8.328, 16.532], [-1.229, 2.964, 16.554], [-2.246, 9.996, 17.954], [3.109, 4.636, 17.957], [0.451, 7.33, 17.911], [-4.248, 7.983, 17.952], [1.106, 2.637, 17.945], [-1.575, 5.309, 17.948]]}, "structure_relaxed_in_r2scan": {"lattice_angstrom": [[4.013, 4.013, 0.0], [-8.027, 8.027, 0.0], [1.545, -1.678, 32.863]], "species": ["Ir", "Ir", "Ir", "Ir", "Ir", "Ir", "Ta", "Ta", "Ta", "Ir", "Ir", "Ir", "Ge", "Ir", "Ir", "Ir", "Ir", "Ir", "Ge", "Ge", "Ge", "Ge", "Ge", "Ge", "Ge", "Ge", "Ge", "Ge", "Ge", "Ge", "Ge", "Ge", "Ge", "Ge", "Ge", "Ge", "Ge", "Ge", "Ge", "Ge", "Ge", "Ge", "Ge", "Ge", "Ge", "Ge", "Ge", "Ge", "Ge", "Ge", "Ge", "Ge", "Ge", "Ge", "Ge", "Ge", "Ge", "Ge", "Ge", "Ge", "Ge", "Ge", "Ge", "Ge", "Ge", "Ge", "Ge", "Ge", "Ge", "Ge", "Ir", "Ge", "Ge", "Ge", "Ge", "Ge", "Ge", "Ir", "Ir", "Ir", "Ir", "Ir", "Ir", "Ta", "Ta", "Ta", "Ir", "Ir", "Ir", "Ir", "Ir", "Ir", "Ir", "Ir", "Ir", "Ta", "Ta", "Ta", "Ir", "Ir", "Ir", "Ir", "Ir", "Ir", "Ir", "Ir", "Ir", "Ta", "Ta", "Ta", "Ir", "Ir", "Ir"], "cartesian_positions_angstrom": [[-0.079, 1.961, -13.626], [-2.758, 4.625, -13.621], [-3.431, 9.311, -13.592], [-5.422, 7.302, -13.591], [-0.749, 6.627, -13.571], [1.911, 3.942, -13.548], [-0.468, 4.352, -12.283], [-3.097, 6.983, -12.272], [-5.702, 9.586, -12.248], [-1.044, 8.994, -12.247], [1.562, 6.306, -12.22], [-3.745, 11.633, -12.202], [-0.34, 1.681, -11.085], [-3.342, 9.306, -10.847], [1.724, 3.81, -10.794], [-0.77, 6.707, -10.702], [-5.397, 7.297, -10.746], [-2.723, 4.616, -10.794], [-1.131, 9.051, -9.543], [-3.044, 7.121, -9.467], [-0.544, 4.534, -9.499], [-5.194, 10.06, -9.472], [1.121, 7.035, -8.904], [2.127, 4.7, -8.463], [-5.969, 8.054, -8.429], [0.115, 4.104, -7.117], [-7.982, 8.034, -7.11], [-3.906, 7.866, -7.134], [-0.233, 8.098, -7.15], [0.017, 2.03, -5.709], [-0.087, 6.087, -5.687], [-3.986, 5.973, -5.637], [-3.979, 9.972, -5.736], [-2.007, 10.033, -4.257], [2.007, 2.007, -4.257], [2.007, 6.02, -4.257], [-2.007, 6.02, -4.257], [-6.02, 8.027, -2.838], [2.007, 4.013, -2.838], [-2.007, 4.013, -2.838], [-2.007, 8.027, -2.838], [0.0, 8.027, -1.419], [-4.013, 8.027, -1.419], [4.013, 4.013, -1.419], [0.0, 4.013, -1.419], [-4.013, 6.02, 0.0], [-4.013, 10.033, 0.0], [0.0, 2.007, 0.0], [0.0, 6.02, 0.0], [2.007, 6.02, 1.419], [-2.007, 6.02, 1.419], [-2.007, 10.033, 1.419], [2.007, 2.007, 1.419], [-2.007, 4.013, 2.838], [-2.007, 8.027, 2.838], [-6.02, 8.027, 2.838], [2.007, 4.013, 2.838], [4.013, 4.013, 4.257], [0.0, 4.013, 4.257], [0.0, 8.027, 4.257], [-4.013, 8.027, 4.257], [0.034, 2.021, 5.682], [-0.075, 6.03, 5.669], [-4.092, 6.009, 5.662], [-4.055, 10.028, 5.756], [-2.047, 2.782, 6.814], [-2.138, 5.26, 6.973], [-1.986, 9.776, 7.176], [1.932, 2.114, 7.261], [-5.908, 7.924, 8.294], [-0.201, 6.044, 8.255], [-0.747, 8.359, 8.92], [2.191, 5.718, 9.08], [-4.248, 11.8, 9.166], [1.18, 2.682, 9.807], [-1.751, 5.067, 9.846], [-3.988, 8.118, 9.866], [-3.9, 5.635, 10.925], [-6.579, 8.324, 10.929], [-1.838, 7.592, 10.97], [0.761, 5.009, 10.922], [-4.585, 10.283, 11.008], [-1.137, 2.979, 11.008], [-2.218, 9.95, 12.322], [3.131, 4.619, 12.378], [0.496, 7.341, 12.358], [-4.214, 7.942, 12.412], [1.141, 2.644, 12.417], [-1.534, 5.314, 12.438], [-6.553, 8.297, 13.713], [0.809, 4.98, 13.736], [-3.899, 5.623, 13.752], [-1.859, 7.643, 13.767], [-1.208, 2.943, 13.761], [-4.532, 10.304, 13.749], [-4.21, 7.968, 15.125], [1.143, 2.624, 15.102], [-1.55, 5.297, 15.118], [-2.214, 9.986, 15.111], [3.144, 4.619, 15.102], [0.467, 7.3, 15.116], [-1.874, 7.642, 16.503], [-4.558, 10.306, 16.504], [0.799, 4.961, 16.5], [-3.886, 5.628, 16.504], [-6.549, 8.315, 16.48], [-1.202, 2.952, 16.502], [-2.222, 9.982, 17.925], [3.138, 4.615, 17.927], [0.47, 7.301, 17.888], [-4.223, 7.968, 17.905], [1.137, 2.619, 17.899], [-1.536, 5.3, 17.884]]}}, {"contact_face": "(111)", "contact_strains_percent": [2.9, -0.9], "area_angstrom2": 80.5, "formula": "Ge71Ir56Ta18", "electron_barrier_eV": 0.46, "hole_barrier_eV": 0.19, "interface_energy_J_per_m2": 1.48, "rough_electron_barriers_at_the_semiconductors_upper_and_lower_faces_from_the_field_in_its_middle_eV": [0.59, 0.34], "depth_of_the_deepest_atom_whose_bonding_differs_from_the_bulks_angstrom": 5.6, "k_mesh": [6, 2, 1], "largest_force_eV_per_angstrom": 0.038, "relaxation_settled": true, "thickest_mixed_layer_angstrom": 2.6, "contact_atoms": 74, "contact_atoms_over_3.6_angstrom_from_the_semiconductors": 45, "structure_from_the_learned_potential": {"lattice_angstrom": [[4.013, 4.013, 0.0], [-12.04, 8.027, 0.0], [-0.447, -2.903, 33.125]], "species": ["Ta", "Ir", "Ta", "Ta", "Ir", "Ir", "Ir", "Ir", "Ir", "Ir", "Ir", "Ir", "Ge", "Ta", "Ir", "Ir", "Ta", "Ir", "Ta", "Ir", "Ir", "Ir", "Ir", "Ir", "Ge", "Ge", "Ge", "Ge", "Ge", "Ge", "Ge", "Ir", "Ge", "Ge", "Ge", "Ge", "Ge", "Ge", "Ge", "Ge", "Ge", "Ge", "Ge", "Ge", "Ge", "Ge", "Ge", "Ge", "Ge", "Ge", "Ge", "Ge", "Ge", "Ge", "Ge", "Ge", "Ge", "Ge", "Ge", "Ge", "Ge", "Ge", "Ge", "Ge", "Ge", "Ge", "Ge", "Ge", "Ge", "Ge", "Ge", "Ge", "Ge", "Ge", "Ge", "Ge", "Ge", "Ge", "Ge", "Ge", "Ge", "Ge", "Ge", "Ge", "Ge", "Ge", "Ge", "Ge", "Ir", "Ge", "Ir", "Ge", "Ge", "Ge", "Ge", "Ge", "Ge", "Ir", "Ir", "Ir", "Ir", "Ir", "Ir", "Ta", "Ta", "Ta", "Ir", "Ir", "Ir", "Ir", "Ir", "Ir", "Ir", "Ir", "Ir", "Ir", "Ir", "Ir", "Ta", "Ta", "Ta", "Ir", "Ir", "Ir", "Ta", "Ta", "Ta", "Ir", "Ir", "Ir", "Ir", "Ir", "Ir", "Ir", "Ir", "Ir", "Ta", "Ta", "Ta", "Ir", "Ir", "Ir", "Ir", "Ir", "Ir"], "cartesian_positions_angstrom": [[-9.605, 9.634, -13.204], [-6.873, 8.96, -13.213], [-2.889, 2.902, -13.052], [-4.185, 8.303, -13.055], [-8.898, 6.953, -13.167], [-7.577, 11.616, -13.166], [-6.211, 6.298, -13.094], [-3.558, 5.608, -13.074], [-1.533, 7.614, -13.073], [-0.883, 4.894, -13.089], [1.791, 4.244, -13.107], [-0.194, 2.247, -13.094], [-8.329, 8.481, -11.043], [-6.447, 10.542, -11.031], [2.993, 3.039, -10.927], [-3.084, 7.2, -10.836], [0.28, 3.722, -10.97], [-5.812, 7.94, -10.872], [-5.089, 5.176, -10.896], [-2.454, 4.464, -10.832], [-0.44, 6.408, -10.837], [1.041, 1.046, -10.866], [-7.781, 5.921, -10.827], [-1.64, 1.676, -10.83], [-2.799, 2.721, -9.013], [-5.275, 9.406, -8.889], [2.224, 4.007, -8.77], [-6.31, 6.697, -8.767], [-1.432, 5.196, -8.736], [-2.118, 7.807, -8.542], [-10.178, 7.956, -8.629], [-3.919, 5.872, -8.445], [0.153, 3.994, -7.242], [-8.007, 7.986, -7.255], [-4.041, 8.209, -7.069], [-4.066, 3.757, -7.143], [4.012, 3.997, -7.072], [-0.014, 2.017, -5.719], [-8.035, 6.154, -5.602], [-8.014, 9.983, -5.718], [0.024, 5.877, -5.613], [-4.028, 6.034, -5.759], [-6.02, 10.033, -4.257], [-2.007, 6.02, -4.257], [-6.02, 6.02, -4.257], [2.007, 2.007, -4.257], [-2.007, 2.007, -4.257], [-10.033, 8.027, -2.838], [-2.007, 8.027, -2.838], [-6.02, 8.027, -2.838], [2.007, 4.013, -2.838], [-2.007, 4.013, -2.838], [-4.013, 8.027, -1.419], [0.0, 4.013, -1.419], [-4.013, 4.013, -1.419], [-8.027, 8.027, -1.419], [4.013, 4.013, -1.419], [-8.027, 6.02, 0.0], [0.0, 6.02, 0.0], [-4.013, 6.02, 0.0], [-8.027, 10.033, 0.0], [0.0, 2.007, 0.0], [-2.007, 6.02, 1.419], [2.007, 2.007, 1.419], [-2.007, 2.007, 1.419], [-6.02, 6.02, 1.419], [-6.02, 10.033, 1.419], [-2.007, 8.027, 2.838], [2.007, 4.013, 2.838], [-2.007, 4.013, 2.838], [-6.02, 8.027, 2.838], [-10.033, 8.027, 2.838], [0.0, 4.013, 4.257], [-8.027, 8.027, 4.257], [4.013, 4.013, 4.257], [-4.013, 4.013, 4.257], [-4.013, 8.027, 4.257], [-0.056, 6.059, 5.59], [-8.043, 10.037, 5.594], [-0.087, 1.982, 5.729], [-3.82, 5.997, 5.618], [-7.836, 5.998, 5.863], [-2.186, 2.233, 7.039], [-6.0, 9.732, 6.929], [-1.865, 5.77, 7.153], [-5.3, 5.8, 7.499], [-9.31, 9.867, 7.667], [0.375, 2.045, 8.353], [-7.425, 5.766, 8.667], [-5.139, 7.928, 8.742], [-1.352, 3.843, 8.691], [-7.776, 8.295, 8.849], [3.382, 3.87, 8.906], [-2.317, 7.473, 8.94], [0.836, 4.982, 8.98], [-3.729, 4.61, 9.052], [-6.097, 10.82, 9.125], [-6.516, 9.146, 10.928], [-5.812, 6.533, 11.001], [-8.474, 7.164, 10.983], [0.172, 2.523, 10.936], [-5.065, 3.837, 11.037], [-3.095, 5.916, 11.039], [-2.43, 3.191, 11.104], [-9.195, 9.871, 11.1], [-3.763, 8.55, 11.122], [2.222, 4.522, 11.002], [-11.19, 7.891, 11.017], [-0.472, 5.234, 11.067], [1.323, 1.396, 13.211], [-8.064, 8.74, 13.217], [-5.362, 8.077, 13.232], [-7.36, 6.074, 13.256], [-1.354, 2.043, 13.25], [-2.03, 4.74, 13.266], [3.315, 3.382, 13.237], [-2.652, 7.433, 13.292], [-0.005, 6.751, 13.292], [-4.684, 5.432, 13.211], [-6.056, 10.732, 13.199], [0.635, 4.064, 13.21], [-4.221, 6.961, 15.498], [1.123, 5.616, 15.514], [-9.6, 8.293, 15.466], [-1.542, 6.298, 15.574], [-0.233, 0.95, 15.546], [-6.898, 7.63, 15.523], [-6.229, 4.961, 15.51], [-0.889, 3.615, 15.52], [-7.586, 10.302, 15.476], [-3.559, 4.289, 15.534], [1.773, 2.946, 15.505], [-4.908, 9.638, 15.475], [-5.108, 3.839, 17.781], [0.227, 2.484, 17.778], [-6.454, 9.182, 17.717], [-2.446, 3.163, 17.731], [-9.14, 9.846, 17.672], [-3.768, 8.511, 17.688], [-3.105, 5.843, 17.781], [2.233, 4.481, 17.773], [-8.465, 7.178, 17.718], [-0.428, 5.158, 17.795], [-11.139, 7.832, 17.74], [-5.774, 6.516, 17.728]]}, "structure_relaxed_in_r2scan": {"lattice_angstrom": [[4.013, 4.013, 0.0], [-12.04, 8.027, 0.0], [-0.436, -2.908, 33.044]], "species": ["Ta", "Ir", "Ta", "Ta", "Ir", "Ir", "Ir", "Ir", "Ir", "Ir", "Ir", "Ir", "Ge", "Ta", "Ir", "Ir", "Ta", "Ir", "Ta", "Ir", "Ir", "Ir", "Ir", "Ir", "Ge", "Ge", "Ge", "Ge", "Ge", "Ge", "Ge", "Ir", "Ge", "Ge", "Ge", "Ge", "Ge", "Ge", "Ge", "Ge", "Ge", "Ge", "Ge", "Ge", "Ge", "Ge", "Ge", "Ge", "Ge", "Ge", "Ge", "Ge", "Ge", "Ge", "Ge", "Ge", "Ge", "Ge", "Ge", "Ge", "Ge", "Ge", "Ge", "Ge", "Ge", "Ge", "Ge", "Ge", "Ge", "Ge", "Ge", "Ge", "Ge", "Ge", "Ge", "Ge", "Ge", "Ge", "Ge", "Ge", "Ge", "Ge", "Ge", "Ge", "Ge", "Ge", "Ge", "Ge", "Ir", "Ge", "Ir", "Ge", "Ge", "Ge", "Ge", "Ge", "Ge", "Ir", "Ir", "Ir", "Ir", "Ir", "Ir", "Ta", "Ta", "Ta", "Ir", "Ir", "Ir", "Ir", "Ir", "Ir", "Ir", "Ir", "Ir", "Ir", "Ir", "Ir", "Ta", "Ta", "Ta", "Ir", "Ir", "Ir", "Ta", "Ta", "Ta", "Ir", "Ir", "Ir", "Ir", "Ir", "Ir", "Ir", "Ir", "Ir", "Ta", "Ta", "Ta", "Ir", "Ir", "Ir", "Ir", "Ir", "Ir"], "cartesian_positions_angstrom": [[-9.599, 9.624, -13.174], [-6.87, 8.947, -13.163], [-2.876, 2.888, -13.025], [-4.17, 8.281, -13.0], [-8.87, 6.928, -13.136], [-7.554, 11.594, -13.133], [-6.196, 6.294, -13.055], [-3.53, 5.602, -13.046], [-1.526, 7.598, -13.045], [-0.863, 4.891, -13.06], [1.796, 4.228, -13.076], [-0.177, 2.228, -13.04], [-8.348, 8.456, -11.008], [-6.45, 10.501, -11.011], [3.001, 3.035, -10.902], [-3.052, 7.172, -10.778], [0.289, 3.678, -10.94], [-5.794, 7.923, -10.865], [-5.071, 5.137, -10.906], [-2.435, 4.436, -10.816], [-0.433, 6.377, -10.804], [1.06, 1.01, -10.852], [-7.765, 5.924, -10.799], [-1.632, 1.666, -10.803], [-2.804, 2.738, -8.995], [-5.26, 9.385, -8.883], [2.228, 4.034, -8.759], [-6.313, 6.716, -8.754], [-1.452, 5.219, -8.719], [-2.131, 7.858, -8.506], [-10.225, 7.926, -8.618], [-3.889, 5.919, -8.393], [0.144, 4.013, -7.256], [-8.041, 7.989, -7.279], [-4.037, 8.223, -7.038], [-4.083, 3.784, -7.128], [3.99, 4.002, -7.044], [-0.012, 2.031, -5.713], [-8.041, 6.172, -5.593], [-8.021, 9.98, -5.713], [0.024, 5.894, -5.609], [-4.022, 6.027, -5.743], [-6.02, 10.033, -4.257], [-2.007, 6.02, -4.257], [-6.02, 6.02, -4.257], [2.007, 2.007, -4.257], [-2.007, 2.007, -4.257], [-10.033, 8.027, -2.838], [-2.007, 8.027, -2.838], [-6.02, 8.027, -2.838], [2.007, 4.013, -2.838], [-2.007, 4.013, -2.838], [-4.013, 8.027, -1.419], [0.0, 4.013, -1.419], [-4.013, 4.013, -1.419], [-8.027, 8.027, -1.419], [4.013, 4.013, -1.419], [-8.027, 6.02, 0.0], [0.0, 6.02, 0.0], [-4.013, 6.02, 0.0], [-8.027, 10.033, 0.0], [0.0, 2.007, 0.0], [-2.007, 6.02, 1.419], [2.007, 2.007, 1.419], [-2.007, 2.007, 1.419], [-6.02, 6.02, 1.419], [-6.02, 10.033, 1.419], [-2.007, 8.027, 2.838], [2.007, 4.013, 2.838], [-2.007, 4.013, 2.838], [-6.02, 8.027, 2.838], [-10.033, 8.027, 2.838], [0.0, 4.013, 4.257], [-8.027, 8.027, 4.257], [4.013, 4.013, 4.257], [-4.013, 4.013, 4.257], [-4.013, 8.027, 4.257], [-0.084, 6.059, 5.595], [-8.077, 10.033, 5.606], [-0.12, 2.001, 5.71], [-3.836, 5.997, 5.602], [-7.876, 6.002, 5.87], [-2.191, 2.259, 7.022], [-6.024, 9.692, 6.942], [-1.898, 5.761, 7.137], [-5.316, 5.804, 7.482], [-9.251, 9.958, 7.733], [0.423, 2.151, 8.246], [-7.44, 5.789, 8.653], [-5.102, 7.908, 8.759], [-1.361, 3.856, 8.689], [-7.751, 8.292, 8.82], [3.458, 3.994, 8.884], [-2.343, 7.469, 8.929], [0.859, 4.953, 8.947], [-3.745, 4.616, 9.05], [-6.106, 10.822, 9.131], [-6.519, 9.146, 10.914], [-5.818, 6.53, 10.97], [-8.471, 7.175, 10.961], [0.171, 2.521, 10.95], [-5.078, 3.834, 11.024], [-3.1, 5.925, 11.026], [-2.44, 3.185, 11.092], [-9.222, 9.88, 11.098], [-3.769, 8.55, 11.13], [2.222, 4.516, 10.988], [-11.19, 7.901, 11.024], [-0.458, 5.21, 11.056], [1.326, 1.392, 13.218], [-8.053, 8.745, 13.198], [-5.362, 8.062, 13.224], [-7.348, 6.083, 13.237], [-1.35, 2.046, 13.247], [-2.021, 4.744, 13.258], [3.326, 3.376, 13.228], [-2.668, 7.428, 13.284], [-0.002, 6.736, 13.284], [-4.679, 5.421, 13.159], [-6.04, 10.737, 13.177], [0.633, 4.059, 13.159], [-4.227, 6.946, 15.476], [1.124, 5.601, 15.498], [-9.587, 8.281, 15.44], [-1.541, 6.291, 15.541], [-0.231, 0.939, 15.507], [-6.893, 7.617, 15.493], [-6.219, 4.954, 15.478], [-0.883, 3.61, 15.499], [-7.579, 10.296, 15.452], [-3.55, 4.27, 15.498], [1.79, 2.934, 15.489], [-4.896, 9.624, 15.442], [-5.088, 3.823, 17.748], [0.236, 2.465, 17.738], [-6.43, 9.166, 17.672], [-2.431, 3.14, 17.694], [-9.116, 9.822, 17.651], [-3.751, 8.488, 17.643], [-3.09, 5.814, 17.743], [2.25, 4.474, 17.738], [-8.455, 7.158, 17.67], [-0.424, 5.147, 17.744], [-11.118, 7.821, 17.699], [-5.77, 6.503, 17.684]]}}], "notes_on_the_results": {"notes": ["at hole barriers under 0.02 eV the Fermi level is inside r²SCAN's own valence band, whose holes may hold the barrier up", "in 2 of its 4 cells the two crystals have mixed, so the interface isn't abrupt: the barrier there is that of the mixed layer found, and not of the contact's own crystal and face, and the interface energy includes the heat of that reaction, as far as this thin cell and short search let it go", "the search could add or remove atoms at the chemical potentials given, as if from a reservoir, and the interface energy includes what that gained; had the two crystals been their only source, with pure elements left over, the same cells would give 1.51 J/m², or less if those elements reacted in turn"]}, "run_times": ["structure search with the learned potential PET-MAD, 4 runs (113 to 145 atoms): 626 to 950 s each on 16 vCPUs (AMD EPYC).", "r²SCAN relaxation in our DFT code, 4 runs (113 to 145 atoms): 231 to 334 s each on 16 vCPUs (AMD EPYC, Intel Xeon).", "r²SCAN single point in our DFT code (116 atoms): 486 s on 16 vCPUs (AMD EPYC).", "r²SCAN single point in our DFT code (142 atoms): 130 s on 60 vCPUs (AMD EPYC).", "r²SCAN single point in our DFT code, 2 runs (113 to 145 atoms): 174 to 221 s each on 16 vCPUs (AMD EPYC)."]}